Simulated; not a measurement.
{"formula": "BaHf(PO4)2", "space_group": "C2/m", "property": "Seebeck coefficient against doping and temperature", "of": {"carriers": "electrons"}, "method": {"name": "Boltzmann equation at a constant relaxation time, on HSE06's bands with spin–orbit coupling, as our own script fitted them to its levels and r²SCAN's", "program": "The DFT code and BoltzTraP2 26.3.1"}, "notes": ["BoltzTraP2 interpolated the bands from 228 k-points that symmetry leaves distinct, and misses further points near the edges by about 1 meV.", "Each mass is that of one parabolic band with as many electrons and the same conductivity or Seebeck coefficient.", "While one sign of carrier conducts, the coefficient depends on how the relaxation time changes with energy, and not on its length. The second set of values has scattering in proportion to the density of states, which in doped crystals missed measurements by more, nearly always falling short, and sometimes had the wrong sign.", "The highest power factor is sought among the dopings of 10¹⁷ to 10²¹ per cm³ that give the coefficient the carriers' own sign, and leave the Fermi level within 0.5 eV of the gap.", "Doping only moves the Fermi level in the static crystal's bands, which is crude at 10²¹ per cm³. Phonon drag and polarons are left out, and whether the crystal can be so doped or so heated isn't calculated.", "The remaining notes are on the crystal's structure and ground state.", "The gap in r²SCAN is typically 20 to 30% too narrow, by our tests."], "caution": "Some of these results are doubtful; see the notes after them.", "structure": {"cell": {"a": 8.546, "b": 5.313, "c": 7.892, "beta": 93.46}, "sites": [["Ba", "2a", 0, 0, 0], ["Hf", "2c", 0, 0, 0.5], ["P", "4i", 0.3636, 0, 0.719], ["O", "4i", 0.2282, 0, 0.5828], ["O", "4i", 0.313, 0, 0.8991], ["O", "8j", 0.0349, 0.2637, 0.3111]], "relaxed_in": "r²SCAN", "starting_structure": "a calculated one from the Materials Project"}, "values": {"net_doping_per_cm3": [1e+18, 1e+19, 1e+20, 1e+21], "seebeck_coefficient_microvolt_per_K": {"300 K": [-544, -349, -180, -75], "600 K": [-674, -476, -286, -119], "900 K": [-727, -529, -332, -145]}, "seebeck_coefficient_with_scattering_by_density_of_states_microvolt_per_K": {"300 K": [-456, -261, -88, -32], "600 K": [-573, -376, -188, -69], "900 K": [-648, -450, -257, -101]}, "seebeck_coefficient_by_axis_microvolt_per_K": {"best conducting": {"300 K": [-561, -366, -200, -89], "600 K": [-699, -501, -309, -135], "900 K": [-746, -548, -351, -158]}, "second": {"300 K": [-532, -336, -163, -44], "600 K": [-639, -441, -249, -73], "900 K": [-686, -487, -291, -100]}, "third": {"300 K": [-500, -304, -124, -5], "600 K": [-595, -397, -204, -37], "900 K": [-650, -452, -256, -78]}}, "conductivity_over_relaxation_time_1e18_per_ohm_m_s": {"300 K": [0.022, 0.22, 2.0, 15], "600 K": [0.017, 0.17, 1.6, 13], "900 K": [0.013, 0.13, 1.3, 11]}, "conductivity_over_relaxation_time_by_axis_1e18_per_ohm_m_s": {"best conducting": {"300 K": [0.035, 0.35, 3.4, 31], "600 K": [0.032, 0.32, 3.1, 29], "900 K": [0.028, 0.28, 2.8, 26]}, "second": {"300 K": [0.024, 0.24, 2.1, 11], "600 K": [0.015, 0.15, 1.4, 8.4], "900 K": [0.0099, 0.098, 0.94, 6.5]}, "third": {"300 K": [0.0077, 0.075, 0.58, 1.4], "600 K": [0.0035, 0.034, 0.3, 1.2], "900 K": [0.0019, 0.019, 0.17, 0.93]}}, "fermi_level_above_the_conduction_band_bottom_eV": {"300 K": [-0.09, -0.03, 0.04, 0.16], "600 K": [-0.27, -0.15, -0.02, 0.14], "900 K": [-0.46, -0.29, -0.1, 0.11]}, "conductivity_mass_in_electron_masses": {"300 K": [1.3, 1.3, 1.4, 1.9], "600 K": [1.7, 1.7, 1.8, 2.2], "900 K": [2.1, 2.1, 2.1, 2.5]}, "seebeck_mass_in_electron_masses": {"300 K": [1.5, 1.5, 1.7, 2.6], "600 K": [2.0, 2.0, 2.1, 2.2], "900 K": [2.0, 2.0, 2.0, 1.9]}, "highest_power_factor_over_relaxation_time_1e10_W_per_m_K2_s": {"300 K": 9.5, "600 K": 20, "900 K": 25}, "doping_at_that_power_factor_per_cm3": {"300 K": 5e+20, "600 K": 6e+20, "900 K": 7e+20}, "seebeck_coefficient_at_that_power_factor_microvolt_per_K": {"300 K": -104, "600 K": -159, "900 K": -179}, "gap_of_these_bands_eV": 6.81}, "ground_state": {"method": "r²SCAN", "program": "dft", "energy_above_hull_meV_per_atom": 0, "magnetic_order": "none"}, "notes_on_the_results": {"notes": ["The bands are r²SCAN's, corrected by a fit to HSE06's own levels at 48 k-points. Near the edges the fit misses a point that is left out of it by about 1 meV, on average.", "The bands have a gap of 6.81 eV, against a gap of 5.60 eV in r²SCAN with spin–orbit coupling.", "Within 0.3 eV of their bottom, the conduction bands have minima at Γ (one valley).", "The values without an axis are for grains of all orientations side by side. In so low a symmetry the axes are the conductivity's principal ones, which are found anew at each doping and temperature. It can conduct under 5% as well along the third as it does at best, so the coefficient there is of little use."], "on_the_method": {"known_error": "In our only tests with gaps over 1 eV in r²SCAN, on three oxides and TiCoSb, whose gaps reach 2.2 eV, it fell short of all 14 measured coefficients, typically by a third."}}, "run_times": {"this_property": ["r²SCAN+SOC single point with band energies, 5 runs (12 atoms, 48 k-points): from 9 s (bands at 7 k-points) to 26 s (bands at 94 k-points) on 16 vCPUs (AMD EPYC), summing to 88 s.", "Gaussian-process model of a hybrid's correction to the bands, 3 runs: 2 s each on 4 vCPUs (AMD EPYC), summing to 6 s.", "HSE06+SOC single point with band energies, 2 runs (12 atoms, 24 k-points, light settings): 83 s (bands at 16 k-points) and 2.4 min (bands at 21 k-points) on 16 vCPUs (AMD EPYC).", "BoltzTraP2, band interpolation and Boltzmann transport (12 atoms, 10 bands, 228 irreducible k-points): 5 s on 4 vCPUs (AMD EPYC).", "BoltzTraP2, band interpolation and search for valleys (12 atoms, 10 bands, 228 irreducible k-points): 2 s on 4 vCPUs (AMD EPYC).", "Together these used 85 vCPU-minutes."]}}